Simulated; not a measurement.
{"formula": "Al2(PO4)(OH)3", "space_group": "C2/m", "property": "phonon spectrum", "method": {"name": "harmonic phonons by finite displacements in r²SCAN", "program": "Our DFT code for the forces and phonopy 4.13 for the interpolation, with our own scripts for the force constants and sums", "known_error": "In our tests of r²SCAN, 11 of 136 crystals with a measured structure had an imaginary mode, and in 7 crystals whose lowest mode was at 20i to 73i cm⁻¹, VASP's lay within 9 cm⁻¹ of it."}, "notes": ["The force constants are from frozen waves at 6 distinct wavevectors, on a superlattice that is at least 10 Å across.", "The LO–TO splitting is from Born charges and ε∞ found by perturbation theory in our DFT code with r²SCAN.", "The optical frequencies at Γ are without the shift of the longitudinal modes.", "The zone's boundary is listed only where a wave doubles the cell.", "The dispersion's lines are in the reciprocal axes of the conventional cell, and run from Γ up to the wave that doubles the primitive cell. A point with * is interpolated, which is least sure for the lowest branches, and can make a real mode imaginary. At ζ = 0 the longitudinal modes have their shift for that direction.", "A negative frequency is an imaginary one.", "Wavevectors q are in the reciprocal axes of the conventional cell.", "The remaining notes are on the crystal's structure and ground state.", "The gap in r²SCAN is typically 20 to 30% too narrow, by our tests."], "caution": "Some of these results are doubtful; see the notes after them.", "structure": {"cell": {"a": 13.173, "b": 8.016, "c": 5.071, "beta": 112.35}, "sites": [["Al", "4g", 0, 0.1989, 0], ["Al", "4i", 0.1868, 0, 0.9735], ["H", "4i", 0.1309, 0, 0.3977], ["H", "8j", 0.1037, 0.2497, 0.6786], ["P", "4i", 0.3508, 0, 0.6226], ["O", "4i", 0.0864, 0, 0.1949], ["O", "4i", 0.2549, 0, 0.7244], ["O", "4i", 0.3028, 0, 0.2943], ["O", "8j", 0.0801, 0.3423, 0.2855], ["O", "8j", 0.105, 0.1813, 0.8367]], "relaxed_in": "r²SCAN", "starting_structure": "a calculated one from the Materials Project"}, "values": {"has_imaginary_modes": true, "most_imaginary_frequency_cm-1": -47, "most_imaginary_at": "q = (1, 0, 1/2)", "highest_frequency_cm-1": 3729, "optical_frequencies_at_gamma_cm-1": [20, 71, 120, 137, 151, 162, 180, 182, 221, 224, 228, 250, 251, 251, 286, 289, 298, 328, 343, 345, 351, 352, 374, 376, 392, 407, 413, 424, 433, 446, 460, 481, 485, 513, 535, 540, 540, 555, 558, 583, 603, 612, 620, 623, 626, 633, 633, 646, 656, 714, 729, 731, 740, 902, 928, 930, 950, 1002, 1011, 1023, 1035, 1072, 1074, 1103, 1110, 1133, 1143, 1157, 1179, 3585, 3588, 3689, 3692, 3698, 3702], "highest_longitudinal_frequency_at_gamma_cm-1": 3729, "frequencies_at_zone_boundary_cm-1": {"q = (1, 0, 1/2)": [-47, 85, 108, 135, 138, 144, 178, 191, 196, 200, 208, 208, 219, 240, 249, 256, 260, 268, 279, 280, 342, 343, 354, 354, 360, 376, 397, 400, 411, 419, 422, 443, 447, 455, 460, 493, 500, 512, 514, 535, 552, 553, 566, 593, 609, 620, 629, 630, 635, 635, 683, 691, 727, 730, 738, 745, 917, 923, 928, 937, 1019, 1030, 1043, 1046, 1093, 1097, 1102, 1125, 1130, 1138, 1159, 1164, 3586, 3592, 3691, 3697, 3703, 3720], "q = (0, 0, 1/2)": [-12, 83, 94, 104, 131, 136, 163, 176, 186, 200, 204, 207, 207, 245, 250, 259, 264, 276, 304, 305, 307, 324, 344, 360, 368, 375, 394, 399, 400, 409, 425, 443, 460, 470, 473, 491, 497, 497, 521, 556, 577, 579, 584, 602, 606, 607, 615, 615, 634, 650, 654, 691, 712, 739, 746, 763, 912, 922, 923, 938, 1002, 1018, 1021, 1040, 1095, 1103, 1110, 1125, 1139, 1141, 1165, 1166, 3585, 3597, 3692, 3696, 3703, 3722], "q = (1/2, 1/2, 1/2)": [44, 85, 109, 126, 142, 146, 149, 181, 182, 194, 198, 221, 229, 235, 252, 265, 269, 275, 284, 291, 313, 323, 349, 360, 380, 383, 401, 403, 403, 423, 429, 446, 447, 461, 464, 485, 496, 505, 531, 534, 548, 556, 571, 598, 598, 609, 630, 634, 635, 645, 676, 684, 725, 731, 748, 749, 912, 924, 925, 948, 1003, 1021, 1041, 1043, 1096, 1099, 1105, 1128, 1131, 1148, 1150, 1169, 3586, 3594, 3697, 3699, 3708, 3708], "q = (1/2, 1/2, 0)": [46, 83, 87, 103, 105, 146, 160, 163, 173, 180, 194, 206, 208, 220, 244, 249, 253, 267, 285, 289, 325, 337, 345, 347, 367, 379, 386, 406, 410, 415, 442, 445, 447, 458, 470, 497, 512, 524, 543, 551, 559, 562, 582, 602, 604, 617, 627, 632, 637, 643, 659, 663, 726, 727, 731, 741, 907, 930, 936, 972, 1010, 1019, 1039, 1045, 1072, 1075, 1104, 1106, 1131, 1139, 1169, 1236, 3587, 3590, 3695, 3695, 3699, 3700], "q = (1, 0, 0)": [51, 77, 115, 118, 122, 148, 153, 178, 182, 193, 195, 198, 217, 231, 236, 238, 246, 271, 275, 283, 303, 336, 342, 350, 360, 398, 401, 409, 411, 413, 424, 440, 441, 455, 494, 495, 510, 532, 540, 551, 566, 567, 585, 599, 607, 607, 626, 627, 638, 638, 654, 677, 720, 726, 733, 737, 906, 929, 948, 956, 1009, 1029, 1041, 1047, 1073, 1080, 1103, 1107, 1124, 1153, 1188, 1218, 3586, 3596, 3690, 3690, 3698, 3703]}, "dispersion_cm-1": {"(ζ, 0, 0)": {"ζ = 0": [0, 0, 0, 20, 71, 120, 137, 151, 162, 180, 183, 221, 224, 228, 250, 251, 260, 286, 289, 298, 335, 343, 345, 351, 352, 374, 392, 407, 413, 413, 424, 446, 460, 462, 485, 486, 513, 540, 540, 541, 558, 563, 583, 603, 612, 620, 625, 627, 633, 646, 656, 662, 714, 731, 739, 740, 928, 930, 933, 950, 1011, 1023, 1035, 1045, 1074, 1076, 1103, 1109, 1133, 1157, 1179, 1220, 3588, 3597, 3689, 3692, 3698, 3702], "ζ = 1/2*": [42, 64, 64, 95, 102, 133, 150, 161, 176, 180, 189, 197, 210, 234, 241, 244, 271, 274, 280, 286, 323, 332, 349, 358, 366, 385, 394, 403, 409, 414, 420, 445, 451, 451, 492, 504, 504, 540, 540, 545, 556, 565, 584, 602, 610, 617, 624, 626, 634, 642, 658, 670, 716, 729, 735, 740, 913, 928, 949, 949, 1010, 1026, 1038, 1045, 1074, 1078, 1103, 1108, 1127, 1155, 1185, 1219, 3587, 3596, 3689, 3691, 3698, 3703], "ζ = 1": [51, 77, 115, 118, 122, 148, 153, 178, 182, 193, 195, 198, 217, 231, 236, 238, 246, 271, 275, 283, 303, 336, 342, 350, 360, 398, 401, 409, 411, 413, 424, 440, 441, 455, 494, 495, 510, 532, 540, 551, 566, 567, 585, 599, 607, 607, 626, 627, 638, 638, 654, 677, 720, 726, 733, 737, 906, 929, 948, 956, 1009, 1029, 1041, 1047, 1073, 1080, 1103, 1107, 1124, 1153, 1188, 1218, 3586, 3596, 3690, 3690, 3698, 3703]}, "(0, ζ, 0)": {"ζ = 0": [0, 0, 0, 20, 71, 120, 137, 151, 162, 180, 182, 221, 224, 228, 250, 251, 251, 289, 291, 298, 328, 343, 345, 351, 370, 374, 376, 404, 407, 413, 433, 446, 460, 467, 481, 485, 513, 535, 540, 540, 555, 558, 603, 610, 620, 623, 626, 627, 633, 633, 646, 657, 729, 731, 736, 740, 902, 928, 930, 990, 1002, 1011, 1023, 1051, 1072, 1074, 1103, 1109, 1133, 1143, 1157, 1240, 3585, 3588, 3692, 3698, 3702, 3702], "ζ = 1/12*": [-10, 16, 26, 30, 73, 121, 138, 151, 162, 180, 182, 217, 225, 231, 248, 252, 253, 287, 291, 299, 328, 343, 344, 353, 369, 375, 376, 404, 407, 413, 434, 446, 460, 466, 481, 486, 510, 537, 539, 541, 554, 558, 602, 611, 617, 621, 625, 631, 633, 633, 648, 656, 729, 731, 737, 740, 902, 928, 930, 990, 1001, 1012, 1023, 1051, 1072, 1074, 1103, 1109, 1132, 1144, 1157, 1239, 3585, 3588, 3692, 3698, 3702, 3702], "ζ = 1/2*": [56, 80, 100, 120, 126, 138, 140, 163, 167, 172, 176, 188, 223, 232, 248, 255, 264, 270, 274, 294, 311, 345, 347, 351, 352, 379, 397, 404, 407, 417, 438, 447, 455, 463, 469, 495, 496, 532, 539, 551, 559, 563, 590, 597, 604, 619, 627, 634, 636, 642, 653, 667, 725, 728, 732, 741, 905, 931, 935, 975, 999, 1032, 1033, 1049, 1070, 1077, 1103, 1108, 1118, 1155, 1163, 1234, 3586, 3591, 3695, 3695, 3698, 3702], "ζ = 1": [51, 77, 115, 118, 122, 148, 153, 178, 182, 193, 195, 198, 217, 231, 236, 238, 246, 271, 275, 283, 303, 336, 342, 350, 360, 398, 401, 409, 411, 413, 424, 440, 441, 455, 494, 495, 510, 532, 540, 551, 566, 567, 585, 599, 607, 607, 626, 627, 638, 638, 654, 677, 720, 726, 733, 737, 906, 929, 948, 956, 1009, 1029, 1041, 1047, 1073, 1080, 1103, 1107, 1124, 1153, 1188, 1218, 3586, 3596, 3690, 3690, 3698, 3703]}, "(0, 0, ζ)": {"ζ = 0": [0, 0, 0, 20, 71, 120, 137, 151, 162, 180, 183, 221, 224, 228, 250, 251, 256, 286, 289, 298, 332, 343, 348, 351, 352, 374, 378, 392, 407, 413, 424, 446, 448, 460, 485, 491, 513, 540, 540, 551, 558, 583, 594, 603, 612, 620, 627, 628, 633, 642, 646, 668, 714, 731, 740, 745, 906, 928, 930, 950, 1003, 1011, 1023, 1035, 1074, 1103, 1109, 1117, 1133, 1157, 1179, 1190, 3588, 3598, 3689, 3692, 3698, 3728], "ζ = 1/4*": [27, 63, 63, 82, 126, 133, 137, 141, 187, 193, 202, 214, 221, 225, 238, 248, 268, 279, 293, 304, 321, 330, 349, 356, 356, 372, 394, 395, 402, 412, 425, 446, 458, 461, 477, 490, 506, 519, 544, 547, 559, 582, 593, 597, 614, 616, 618, 619, 627, 647, 650, 674, 713, 739, 743, 761, 906, 925, 929, 944, 1002, 1015, 1023, 1037, 1086, 1104, 1106, 1126, 1128, 1151, 1174, 1178, 3586, 3598, 3690, 3694, 3700, 3725], "ζ = 1/2": [-12, 83, 94, 104, 131, 136, 163, 176, 186, 200, 204, 207, 207, 245, 250, 259, 264, 276, 304, 305, 307, 324, 344, 360, 368, 375, 394, 399, 400, 409, 425, 443, 460, 470, 473, 491, 497, 497, 521, 556, 577, 579, 584, 602, 606, 607, 615, 615, 634, 650, 654, 691, 712, 739, 746, 763, 912, 922, 923, 938, 1002, 1018, 1021, 1040, 1095, 1103, 1110, 1125, 1139, 1141, 1165, 1166, 3585, 3597, 3692, 3696, 3703, 3722]}}, "density_of_states": {"bin_width_cm-1": 200, "percent_of_modes": [14, 21, 21, 15, 5, 15, 1, 0, 0, 0, 0, 0, 0, 0, 0, 0, 0, 3, 5], "percent_imaginary": 0.1}, "mean_frequency_cm-1": null, "zero_point_energy_meV_per_atom": null, "vibrational_entropy_J_per_K_mol_atoms": null, "isochoric_heat_capacity_J_per_K_mol_atoms": null}, "ground_state": {"method": "r²SCAN", "program": "our DFT code", "energy_above_hull_meV_per_atom": 0, "magnetic_order": "none"}, "notes_on_the_results": {"notes": ["There are imaginary modes at 2 of the 6 wavevectors that were calculated. The lowest calculated mode is 47i cm⁻¹ at q = (1, 0, 1/2). It has 89% of its kinetic energy on O. So the crystal would distort at 0 K, unless zero-point motion prevents it. Heat can make such a structure stable, which harmonic phonons can't show.", "The sums over the modes don't count as values, since they need every mode to be real. With every imaginary mode, which is 0.1% of all, taken as a real one of the same size, the sums over the zone give a mean frequency of 788 cm⁻¹, a zero-point energy of 146.6 meV per atom, and at 298 K an entropy of 12.0 and a heat capacity of 13.7 J/(K·mol of atoms). The lowest gap in the spectrum runs from 691 to 712 cm⁻¹."]}, "run_times": {"this_property": ["Our DFT code, r²SCAN single point, 194 runs: from 5 s (26 atoms, 64 k-points) to 23 s (52 atoms, 32 k-points) on 16 vCPUs (AMD EPYC), summing to 47 min.", "Our DFT code, r²SCAN DFPT permittivity and Born charges with their ground state (26 atoms, 36 k-points, further k-points of its own for the field's response): 14 s on 16 vCPUs (AMD EPYC).", "phonopy, phonon spectrum and thermal properties from given force constants (26 atoms): 10 s on 4 vCPUs (AMD EPYC).", "phonopy, phonon density of states from given force constants (26 atoms): 4 s on 4 vCPUs (AMD EPYC).", "phonopy, phonon dispersion from given force constants (26 atoms): 2 s on 4 vCPUs (AMD EPYC).", "Together these used 13 vCPU-hours."]}}